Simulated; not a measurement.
{"formula": "ZnGeO3", "space_group": "C2/c", "property": "infrared spectrum", "method": {"name": "r²SCAN, from the harmonic vibrations at Γ and the Born charges", "program": "dft", "known_error": "In our tests of r²SCAN on 200 measured infrared and Raman lines of 41 crystals, half of the frequencies were within 1.6% and nine in ten within 7%, soft ones worst, but no intensity was compared with a measurement."}, "notes": ["By symmetry, the optical modes are 14Ag + 16Bg, seen in Raman spectra alone; and 13Au + 14Bu, seen in infrared spectra alone.", "Only a few kinds of bond are examined in naming a mode's motion, so it may also stretch others.", "The lines are at their harmonic, transverse frequencies. Stability away from Γ wasn't calculated. Intensities are areas, averaged over directions and for a mole of the formula as it's written. A relative one has the largest as 100, and is null where symmetry forbids the line. Brackets give the direction of the field that is absorbed. Only the main shares of the kinetic energy are given.", "The remaining notes are on the crystal's structure and ground state.", "The gap in r²SCAN is typically 20 to 30% too narrow, by our tests."], "caution": "The crystal's structure or ground state is in some doubt; see the notes after the results.", "values": {"infrared_active_lines": 27, "strongest_line_cm-1": 724, "its_intensity_km_per_mol": 541, "total_intensity_km_per_mol": 2881, "highest_polar_longitudinal_frequency_cm-1": 864, "lines": [{"frequency_cm-1": 93, "symmetry": "Bg", "relative_intensity": null, "raman_active": true, "kinetic_energy": "Zn 66%, Ge 27%"}, {"frequency_cm-1": 102, "symmetry": "Ag", "relative_intensity": null, "raman_active": true, "kinetic_energy": "Ge 65%, O 23%"}, {"frequency_cm-1": 111, "symmetry": "Bu (⊥ b)", "relative_intensity": 2, "raman_active": false, "kinetic_energy": "Zn 91%"}, {"frequency_cm-1": 111, "symmetry": "Bg", "relative_intensity": null, "raman_active": true, "kinetic_energy": "Zn 79%"}, {"frequency_cm-1": 122, "symmetry": "Ag", "relative_intensity": null, "raman_active": true, "kinetic_energy": "Zn 67%, Ge 25%"}, {"frequency_cm-1": 127, "symmetry": "Bg", "relative_intensity": null, "raman_active": true, "kinetic_energy": "Zn 65%, Ge 20%"}, {"frequency_cm-1": 135, "symmetry": "Bu (⊥ b)", "relative_intensity": 4, "raman_active": false, "kinetic_energy": "Zn 55%, Ge 32%"}, {"frequency_cm-1": 140, "symmetry": "Ag", "relative_intensity": null, "raman_active": true, "kinetic_energy": "Zn 67%, Ge 22%"}, {"frequency_cm-1": 146, "symmetry": "Au (∥ b)", "relative_intensity": 14, "raman_active": false, "kinetic_energy": "Zn 56%, Ge 25%, O 19%"}, {"frequency_cm-1": 153, "symmetry": "Au (∥ b)", "relative_intensity": 0, "raman_active": false, "kinetic_energy": "Zn 74%, Ge 19%"}, {"frequency_cm-1": 166, "symmetry": "Bg", "relative_intensity": null, "raman_active": true, "kinetic_energy": "O 45%, Zn 35%, Ge 20%"}, {"frequency_cm-1": 183, "symmetry": "Bg", "relative_intensity": null, "raman_active": true, "kinetic_energy": "Ge 43%, Zn 43%"}, {"frequency_cm-1": 189, "symmetry": "Bu (⊥ b)", "relative_intensity": 26, "raman_active": false, "kinetic_energy": "Zn 43%, O 39%, Ge 18%"}, {"frequency_cm-1": 206, "symmetry": "Ag", "relative_intensity": null, "raman_active": true, "kinetic_energy": "Ge 37%, Zn 33%, O 30%"}, {"frequency_cm-1": 211, "symmetry": "Bu (⊥ b)", "relative_intensity": 8, "raman_active": false, "kinetic_energy": "O 57%, Ge 22%, Zn 21%"}, {"frequency_cm-1": 220, "symmetry": "Bu (⊥ b)", "relative_intensity": 2, "raman_active": false, "kinetic_energy": "Zn 52%, Ge 29%, O 19%"}, {"frequency_cm-1": 224, "symmetry": "Ag", "relative_intensity": null, "raman_active": true, "kinetic_energy": "O 46%, Ge 42%"}, {"frequency_cm-1": 235, "symmetry": "Au (∥ b)", "relative_intensity": 4, "raman_active": false, "kinetic_energy": "O 46%, Ge 30%, Zn 23%"}, {"frequency_cm-1": 237, "symmetry": "Bg", "relative_intensity": null, "raman_active": true, "kinetic_energy": "Zn 36%, Ge 35%, O 29%"}, {"frequency_cm-1": 247, "symmetry": "Bu (⊥ b)", "relative_intensity": 12, "raman_active": false, "kinetic_energy": "O 71%, Zn 16%"}, {"frequency_cm-1": 255, "symmetry": "Au (∥ b)", "relative_intensity": 4, "raman_active": false, "kinetic_energy": "O 62%, Ge 31%"}, {"frequency_cm-1": 269, "symmetry": "Au (∥ b)", "relative_intensity": 0, "raman_active": false, "kinetic_energy": "O 51%, Ge 47%"}, {"frequency_cm-1": 270, "symmetry": "Bg", "relative_intensity": null, "raman_active": true, "kinetic_energy": "O 63%, Ge 20%, Zn 17%"}, {"frequency_cm-1": 280, "symmetry": "Bg", "relative_intensity": null, "raman_active": true, "kinetic_energy": "O 84%"}, {"frequency_cm-1": 288, "symmetry": "Ag", "relative_intensity": null, "raman_active": true, "kinetic_energy": "O 68%, Ge 26%"}, {"frequency_cm-1": 298, "symmetry": "Bu (⊥ b)", "relative_intensity": 6, "raman_active": false, "kinetic_energy": "O 64%, Ge 18%, Zn 17%"}, {"frequency_cm-1": 304, "symmetry": "Au (∥ b)", "relative_intensity": 0, "raman_active": false, "kinetic_energy": "O 85%"}, {"frequency_cm-1": 310, "symmetry": "Ag", "relative_intensity": null, "raman_active": true, "kinetic_energy": "O 97%"}, {"frequency_cm-1": 318, "symmetry": "Bg", "relative_intensity": null, "raman_active": true, "kinetic_energy": "O 43%, Ge 36%, Zn 21%"}, {"frequency_cm-1": 346, "symmetry": "Bu (⊥ b)", "relative_intensity": 24, "raman_active": false, "kinetic_energy": "O 78%"}, {"frequency_cm-1": 349, "symmetry": "Au (∥ b)", "relative_intensity": 57, "raman_active": false, "kinetic_energy": "O 77%, Ge 22%"}, {"frequency_cm-1": 359, "symmetry": "Ag", "relative_intensity": null, "raman_active": true, "kinetic_energy": "O 90%"}, {"frequency_cm-1": 366, "symmetry": "Bu (⊥ b)", "relative_intensity": 49, "raman_active": false, "kinetic_energy": "O 86%"}, {"frequency_cm-1": 385, "symmetry": "Ag", "relative_intensity": null, "raman_active": true, "kinetic_energy": "O 86%"}, {"frequency_cm-1": 387, "symmetry": "Bg", "relative_intensity": null, "raman_active": true, "kinetic_energy": "O 89%"}, {"frequency_cm-1": 404, "symmetry": "Au (∥ b)", "relative_intensity": 9, "raman_active": false, "kinetic_energy": "O 74%, Ge 25%"}, {"frequency_cm-1": 415, "symmetry": "Bg", "relative_intensity": null, "raman_active": true, "kinetic_energy": "O 71%, Ge 15%"}, {"frequency_cm-1": 448, "symmetry": "Bu (⊥ b)", "relative_intensity": 15, "raman_active": false, "kinetic_energy": "O 75%"}, {"frequency_cm-1": 450, "symmetry": "Ag", "relative_intensity": null, "raman_active": true, "kinetic_energy": "O 93%"}, {"frequency_cm-1": 469, "symmetry": "Bg", "relative_intensity": null, "raman_active": true, "kinetic_energy": "O 90%"}, {"frequency_cm-1": 470, "symmetry": "Au (∥ b)", "relative_intensity": 2, "raman_active": false, "kinetic_energy": "O 99%"}, {"frequency_cm-1": 526, "symmetry": "Bu (⊥ b)", "relative_intensity": 42, "raman_active": false, "kinetic_energy": "O 79%, Ge 20%", "motion": "stretches Ge–O"}, {"frequency_cm-1": 550, "symmetry": "Ag", "relative_intensity": null, "raman_active": true, "kinetic_energy": "O 83%, Ge 16%"}, {"frequency_cm-1": 570, "symmetry": "Bg", "relative_intensity": null, "raman_active": true, "kinetic_energy": "O 75%, Ge 25%", "motion": "stretches Ge–O"}, {"frequency_cm-1": 576, "symmetry": "Au (∥ b)", "relative_intensity": 9, "raman_active": false, "kinetic_energy": "O 83%, Ge 17%", "motion": "stretches Ge–O"}, {"frequency_cm-1": 705, "symmetry": "Au (∥ b)", "relative_intensity": 28, "raman_active": false, "kinetic_energy": "O 89%", "motion": "stretches Ge–O"}, {"frequency_cm-1": 709, "symmetry": "Bg", "relative_intensity": null, "raman_active": true, "kinetic_energy": "O 88%", "motion": "stretches Ge–O"}, {"frequency_cm-1": 717, "symmetry": "Ag", "relative_intensity": null, "raman_active": true, "kinetic_energy": "O 91%", "motion": "stretches Ge–O"}, {"frequency_cm-1": 717, "symmetry": "Bu (⊥ b)", "relative_intensity": 62, "raman_active": false, "kinetic_energy": "O 90%", "motion": "stretches Ge–O"}, {"frequency_cm-1": 724, "symmetry": "Bu (⊥ b)", "relative_intensity": 100, "raman_active": false, "kinetic_energy": "O 83%, Ge 16%", "motion": "stretches Ge–O"}, {"frequency_cm-1": 764, "symmetry": "Ag", "relative_intensity": null, "raman_active": true, "kinetic_energy": "O 81%, Ge 19%", "motion": "stretches Ge–O"}, {"frequency_cm-1": 784, "symmetry": "Bg", "relative_intensity": null, "raman_active": true, "kinetic_energy": "O 88%", "motion": "stretches Ge–O"}, {"frequency_cm-1": 793, "symmetry": "Au (∥ b)", "relative_intensity": 14, "raman_active": false, "kinetic_energy": "O 96%", "motion": "stretches Ge–O"}, {"frequency_cm-1": 816, "symmetry": "Bg", "relative_intensity": null, "raman_active": true, "kinetic_energy": "O 92%", "motion": "stretches Ge–O"}, {"frequency_cm-1": 818, "symmetry": "Bu (⊥ b)", "relative_intensity": 16, "raman_active": false, "kinetic_energy": "O 89%", "motion": "stretches Ge–O"}, {"frequency_cm-1": 827, "symmetry": "Ag", "relative_intensity": null, "raman_active": true, "kinetic_energy": "O 93%", "motion": "stretches Ge–O"}, {"frequency_cm-1": 828, "symmetry": "Au (∥ b)", "relative_intensity": 22, "raman_active": false, "kinetic_energy": "O 86%", "motion": "stretches Ge–O"}]}, "structure": {"cell": {"a": 9.75, "b": 9.071, "c": 5.186, "beta": 102.93}, "sites": [["Zn", "4e", 0, 0.0948, 0.25], ["Zn", "4e", 0, 0.7357, 0.25], ["Ge", "8f", 0.1997, 0.4074, 0.2804], ["O", "8f", 0.1165, 0.0895, 0.6337], ["O", "8f", 0.117, 0.2567, 0.1129], ["O", "8f", 0.1411, 0.4332, 0.5813]], "relaxed_in": "r²SCAN", "starting_structure": "a calculated one from the Alexandria database"}, "ground_state": {"method": "r²SCAN", "program": "dft", "energy_above_hull_meV_per_atom": 35, "magnetic_order": "none"}, "notes_on_the_results": {"notes": ["The Born charges, as means over directions and each element's atoms, are 2.44 for Zn, 3.32 for Ge and −1.92 for O. A line's dipole needn't follow from the mean Born charges, since their principal values run from −2.78 to −1.25 for O.", "The remaining notes are on the crystal's structure and ground state.", "The crystal's relaxation moved far from the starting structure.", "Another structure of this formula, one from the Materials Project in space group R-3, lies 19 meV per atom below the crystal."]}, "run_times": {"this_property": ["r²SCAN DFPT Γ-point phonons, permittivity and Born charges with their ground state (20 atoms, 75 k-points, further k-points of its own for the field's response): 66 s on 16 vCPUs (AMD EPYC)."]}}